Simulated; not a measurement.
{"series": "Al through sheets with a six-atom hole (one ring)", "what_changes": "the sheet", "about": "These values are gathered from the members' own records, and the series may have further members that aren't given here. A pair of members is compared in the methods that have both. The methods disagree on it if two put it in opposite orders, each by more than any stated margin, and it's otherwise too close to tell if one is within that margin. Signs are counted likewise. A percentage is null where the mean size is within the margin. Agreement between methods doesn't show that they're right.", "quantities": [{"quantity": "the barrier for one neutral atom to pass through, from where it lands on the upper face (0 where it falls into the opening; a low one can hide a deep trap, as it leaves out the energy to get away), in eV", "methods_and_checks": ["Plane-wave PAW DFT in our DFT code, on a neutral, free-standing sheet. r²SCAN+rVV10 (in TaS₂ and NbS₂, rev-vdW-DF2) relaxed the minima and paths, which the learned potential PET-MAD-S 1.6 proposed, and the other functionals are single points at its structures. The barriers are unchecked, as we found no measured one for a metal's passage through a known opening. Against related measurements, mostly on supported sheets or bulk crystals, r²SCAN+rVV10 missed two of our marks. Taking a top under the free atom's energy plus 0.3 eV as passable, it gave 4 of 5 reported outcomes (3 of them inferred with DFT's help), but not the only one that was blocked, Au at bilayer silica. For K on graphene it gave a binding 46% (0.46 eV) stronger, and a height just over 7% lower, than those on graphite, against marks of 25% and 7%. It met our marks on 6 bond lengths in graphene's holes (1.2% off on average; 4 are EXAFS fits of N-doped carbon powders) and on adatoms' sites and magnetism (5 of 6 right, but not Co's site). The search can miss a lower path or minimum. A second one, with other random starts and twice the effort, moved 5 of 58 random cases' barriers by over 0.1 eV: one down by 0.4 eV (53%), and four up by 8 to 14%. Another learned potential led DFT to a barrier over 0.1 eV lower in 2 of 27 (by 4 to 5%), and to such a deeper minimum in 1 of 28 (by 7% of its binding). Cells about twice as large moved 10 barriers by 0.05 eV on average (1.5% of their mean, but 45% of the smallest), and their binding energies by up to 7%, though the cases that depend most on the k-mesh weren't among them. In 4 cases VASP, on the same structures, differed by up to 0.02 eV in the barrier (at most 8%) and up to 0.13 eV in the binding energy (29% of that one)."], "members": [{"member": "graphene", "note": "From above the atom relaxes as far as it does from below, so no barrier was found on the way in. What holds it back is the depth of its minimum. In r²SCAN+rVV10 the opening holds the atom 5.4 eV more tightly than the perfect sheet does, so getting away costs more than passing.", "r²SCAN+rVV10": 0.0}, {"member": "monolayer h-BN", "note": "From above the atom relaxes as far as it does from below, so no barrier was found on the way in. What holds it back is the depth of its minimum. In r²SCAN+rVV10 the opening holds the atom 5.3 eV more tightly than the perfect sheet does, so getting away costs more than passing.", "r²SCAN+rVV10": 0.0}]}, {"quantity": "the atom's binding energy in the deepest minimum that was found at the opening with the sheet's atoms in their places, from the free atom (positive where it binds), in eV", "methods_and_checks": ["Plane-wave PAW DFT in our DFT code, on a neutral, free-standing sheet. r²SCAN+rVV10 (in TaS₂ and NbS₂, rev-vdW-DF2) relaxed the minima and paths, which the learned potential PET-MAD-S 1.6 proposed, and the other functionals are single points at its structures. The barriers are unchecked, as we found no measured one for a metal's passage through a known opening. Against related measurements, mostly on supported sheets or bulk crystals, r²SCAN+rVV10 missed two of our marks. Taking a top under the free atom's energy plus 0.3 eV as passable, it gave 4 of 5 reported outcomes (3 of them inferred with DFT's help), but not the only one that was blocked, Au at bilayer silica. For K on graphene it gave a binding 46% (0.46 eV) stronger, and a height just over 7% lower, than those on graphite, against marks of 25% and 7%. It met our marks on 6 bond lengths in graphene's holes (1.2% off on average; 4 are EXAFS fits of N-doped carbon powders) and on adatoms' sites and magnetism (5 of 6 right, but not Co's site). The search can miss a lower path or minimum. A second one, with other random starts and twice the effort, moved 5 of 58 random cases' barriers by over 0.1 eV: one down by 0.4 eV (53%), and four up by 8 to 14%. Another learned potential led DFT to a barrier over 0.1 eV lower in 2 of 27 (by 4 to 5%), and to such a deeper minimum in 1 of 28 (by 7% of its binding). Cells about twice as large moved 10 barriers by 0.05 eV on average (1.5% of their mean, but 45% of the smallest), and their binding energies by up to 7%, though the cases that depend most on the k-mesh weren't among them. In 4 cases VASP, on the same structures, differed by up to 0.02 eV in the barrier (at most 8%) and up to 0.13 eV in the binding energy (29% of that one)."], "members": [{"member": "graphene", "r²SCAN+rVV10": 6.48, "HSE06+rVV10": 6.68, "rev-vdW-DF2": 6.82, "RPBE": 6.26}, {"member": "monolayer h-BN", "r²SCAN+rVV10": 5.59, "HSE06+rVV10": 5.52, "rev-vdW-DF2": 5.38, "RPBE": 4.92}], "agreement": {"margin": 0.1, "all methods": {"on_each_member's_sign": {"agree": 2, "disagree": 0}, "on_each_pair's_order": {"agree": 1, "disagree": 0}}, "HSE06+rVV10 against r²SCAN+rVV10": {"on_each_member's_sign": {"agree": 2, "disagree": 0}, "on_each_pair's_order": {"agree": 1, "disagree": 0}, "mean_difference": 0.065, "mean_absolute_difference_as_percent_of_the_mean_size": 2.2, "mean_absolute_difference_in_changes_between_members_as_percent_of_their_mean_size": 30.3}, "rev-vdW-DF2 against r²SCAN+rVV10": {"on_each_member's_sign": {"agree": 2, "disagree": 0}, "on_each_pair's_order": {"agree": 1, "disagree": 0}, "mean_difference": 0.065, "mean_absolute_difference_as_percent_of_the_mean_size": 4.6, "mean_absolute_difference_in_changes_between_members_as_percent_of_their_mean_size": 61.8}, "RPBE against r²SCAN+rVV10": {"on_each_member's_sign": {"agree": 2, "disagree": 0}, "on_each_pair's_order": {"agree": 1, "disagree": 0}, "mean_difference": -0.445, "mean_absolute_difference_as_percent_of_the_mean_size": 7.4, "mean_absolute_difference_in_changes_between_members_as_percent_of_their_mean_size": 50.6}}}]}